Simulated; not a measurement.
{"material": "amorphous B₆₅Al₃₅ oxide", "family": "silicate glasses and oxynitrides", "design": {"base": "Al", "second": "B", "second_percent": 65, "third": null, "third_percent": 0, "fourth": null, "fourth_percent": 0, "nitrogen": 0}, "nominal_atomic_percent": {"Al": 14.0, "B": 26.0, "O": 60.0}, "method": "One cell of this glass, which learned potentials quenched from the melt and DFT then relaxed. One cell's values scatter about the glass's. Springs kept the hot anions from pairing. So fast a quench leaves more disorder than a real glass has, and the composition may really crystallise or unmix. VASP then calculated the cells in r²SCAN+rVV10 at one k-point, without spin. A cell counts as relaxed if no force is over 0.15 eV/Å. A learned potential proposes how the ions follow a strain or a field, and directions in which it slides are pinned. That can leave one cell's modulus a fifth too high. The moduli are Voigt's averages, an upper bound. Neighbours are counted within 1.32 times the cation's usual distance to its three nearest anions, and their means are over the cations. The mean bond length averages each kind of bond's median. The formation energy is from the elements' crystals and molecules, whose runs had their own cutoff and k-meshes, with no correction. The electrons' responses are plain r²SCAN's. The spectrum is of independent electrons on a finer mesh, with the empty bands raised by HSE06's shift. Tauc's line is fitted where α is 30,000 to 200,000 per cm, and no gap is given where it ends well below the cells' lowest transitions. The index is at 633 nm, from ε∞ in a finite field, with that spectrum's dispersion.", "check_against_measurements": {"summary": "Against measurements on dense films and bulk glasses of oxides and oxynitrides, this method's mean error, and its root-mean-square error in a change, were: density 1% low and 5% (45 cases); Young's modulus 18% low and 21% (29 cases); index 1% high and 3% (34 cases); dielectric constant κ 3% low and 37% (76 cases); Tauc gap 13% low and 23% (31 cases, and 1 with no value). Over amorphous materials of all sorts, they were 1% high and 2% for 50 bond lengths, and 1% high and 13% for 53 coordination numbers. No formation energy or thermal conductivity was compared.", "properties": {"density": {"bar": "met", "least_change_taken_as_resolved": "12%"}, "Young's modulus": {"bar": "missed, with an error in a change of 21% (23% among films), against a bar of 11% and 64% for predicting no change", "least_change_taken_as_resolved": "26%"}, "refractive index": {"bar": "missed, with an error in a change of 4.1% among films, against a bar of 3.5% and 19% for predicting no change", "least_change_taken_as_resolved": "7%"}, "dielectric constant κ": {"bar": "missed, with an error in a change of 37% (45% among films), against a bar of 15% and 90% for predicting no change", "least_change_taken_as_resolved": "57%"}, "Tauc gap": {"bar": "missed, with an error in a change of 23%, against a bar of 9% and 39% for predicting no change", "least_change_taken_as_resolved": "26%"}, "mean bond length": {"bar": "missed, with an error in a change of 2.7% among films, against a bar of 2% and 22% for predicting no change", "least_change_taken_as_resolved": "4%"}, "mean coordination number": {"bar": "missed, with an error in a change of 13% (15% among films), against a bar of 10% and 69% for predicting no change", "least_change_taken_as_resolved": "17%"}}}, "atoms_in_the_cell": {"Al": 14, "B": 26, "O": 60}, "density_g_per_cm3": 2.212, "youngs_modulus_gpa": 66.227, "mean_coordination": 3.525, "mean_bond_length_angstrom": 1.563, "formation_energy_ev_per_atom": -2.731, "bulk_modulus_gpa": 48.741, "shear_modulus_gpa": 26.001, "failures": [], "structure_from_the_learned_potential": {"cubic_cell_side_angstrom": 10.646, "positions_angstrom": {"Al": [[8.187, 7.697, 10.573], [6.759, 8.368, 8.203], [0.504, 4.087, 1.643], [2.791, 2.265, 0.406], [8.664, 5.629, 2.828], [4.217, 9.286, 7.751], [10.61, 1.255, 5.378], [4.468, 7.72, 10.484], [1.313, 1.532, 8.121], [8.924, 1.59, 7.366], [10.112, 7.19, 4.646], [2.575, 8.533, 2.252], [7.348, 5.458, 5.354], [4.785, 3.725, 4.508]], "B": [[9.055, 9.484, 6.181], [6.242, 10.106, 1.425], [2.46, 0.257, 5.863], [2.747, 3.709, 8.537], [8.347, 10.494, 9.662], [10.266, 8.12, 1.92], [2.427, 6.004, 9.422], [9.656, 5.253, 9.984], [1.639, 6.316, 3.389], [6.617, 3.04, 6.564], [5.495, 7.766, 5.469], [5.591, 0.987, 7.225], [0.323, 7.165, 9.303], [3.7, 9.292, 4.578], [3.135, 2.567, 6.37], [7.96, 5.733, 8.34], [1.367, 9.385, 8.664], [9.265, 2.916, 3.378], [8.557, 9.821, 1.276], [6.557, 5.853, 0.87], [6.918, 3.399, 3.27], [3.749, 5.663, 2.83], [3.981, 10.338, 0.626], [7.516, 10.274, 3.302], [7.006, 10.08, 5.798], [4.82, 4.179, 0.991]], "O": [[0.899, 8.442, 1.907], [9.343, 0.209, 6.133], [6.157, 4.559, 0.819], [6.125, 4.045, 5.731], [2.984, 6.927, 10.185], [9.58, 4.025, 2.577], [4.869, 0.24, 8.032], [1.337, 0.244, 5.195], [0.422, 8.476, 9.11], [7.763, 5.595, 7.057], [3.483, 9.984, 5.812], [7.485, 9.789, 4.577], [2.922, 3.642, 7.181], [7.187, 9.152, 1.089], [7.961, 2.505, 3.381], [8.698, 10.21, 2.64], [8.312, 0.793, 8.707], [10.422, 4.539, 0.119], [4.023, 5.196, 4.045], [5.656, 2.967, 3.229], [3.702, 8.962, 0.934], [2.908, 6.847, 2.828], [4.012, 5.112, 1.64], [3.088, 4.826, 9.184], [7.725, 9.294, 6.772], [9.819, 6.719, 9.967], [5.178, 8.525, 9.112], [8.708, 4.836, 9.103], [8.7, 0.174, 0.286], [2.569, 9.021, 8.182], [8.966, 5.868, 4.66], [2.989, 9.619, 3.514], [1.17, 6.919, 4.489], [7.973, 9.163, 9.362], [1.17, 6.176, 8.879], [1.127, 5.345, 2.659], [10.639, 2.073, 7.065], [10.207, 2.286, 4.095], [9.673, 7.273, 2.849], [7.428, 6.868, 8.997], [7.912, 6.196, 1.157], [4.323, 3.074, 0.456], [6.201, 0.449, 6.074], [5.792, 6.918, 0.581], [7.926, 2.752, 6.577], [9.811, 8.503, 5.748], [2.211, 2.611, 9.214], [3.672, 2.575, 5.18], [6.333, 10.6, 2.693], [9.409, 8.636, 0.946], [5.689, 2.349, 7.324], [5.316, 10.605, 0.571], [2.615, 1.32, 6.847], [0.915, 0.015, 8.716], [5.441, 8.278, 6.786], [6.359, 6.857, 5.092], [1.529, 2.781, 1.396], [4.644, 8.325, 4.548], [2.998, 0.53, 0.389], [7.183, 4.776, 3.456]]}}, "structure_relaxed_by_dft": {"cubic_cell_side_angstrom": 10.672, "positions_angstrom": {"Al": [[8.177, 7.737, 10.617], [6.77, 8.398, 8.234], [0.516, 4.099, 1.667], [2.785, 2.275, 0.365], [8.678, 5.64, 2.837], [4.22, 9.311, 7.774], [10.635, 1.248, 5.375], [4.472, 7.753, 10.508], [1.326, 1.546, 8.116], [8.958, 1.583, 7.373], [10.132, 7.185, 4.662], [2.585, 8.546, 2.25], [7.362, 5.466, 5.384], [4.803, 3.738, 4.503]], "B": [[9.076, 9.496, 6.197], [6.258, 10.106, 1.414], [2.473, 0.265, 5.866], [2.769, 3.737, 8.533], [8.389, 10.52, 9.689], [10.303, 8.119, 1.928], [2.421, 6.041, 9.448], [9.665, 5.311, 10.046], [1.657, 6.303, 3.429], [6.63, 3.042, 6.582], [5.509, 7.781, 5.498], [5.592, 1.001, 7.264], [0.312, 7.215, 9.348], [3.716, 9.312, 4.587], [3.181, 2.575, 6.373], [7.967, 5.738, 8.376], [1.383, 9.415, 8.681], [9.279, 2.91, 3.363], [8.595, 9.839, 1.291], [6.558, 5.879, 0.879], [6.927, 3.409, 3.243], [3.755, 5.678, 2.832], [3.992, 10.37, 0.612], [7.522, 10.285, 3.318], [7.021, 10.112, 5.834], [4.819, 4.192, 0.982]], "O": [[0.908, 8.455, 1.928], [9.374, 0.197, 6.144], [6.16, 4.58, 0.819], [6.15, 4.039, 5.724], [2.99, 6.951, 10.224], [9.612, 4.043, 2.595], [4.86, 0.243, 8.056], [1.346, 0.251, 5.2], [0.428, 8.528, 9.168], [7.774, 5.552, 7.095], [3.494, 10.008, 5.823], [7.482, 9.828, 4.605], [2.992, 3.657, 7.184], [7.217, 9.158, 1.081], [7.971, 2.504, 3.323], [8.712, 10.223, 2.664], [8.38, 0.794, 8.732], [10.443, 4.642, 0.185], [4.035, 5.21, 4.048], [5.66, 2.986, 3.206], [3.701, 8.991, 0.931], [2.909, 6.865, 2.834], [4.018, 5.125, 1.641], [3.068, 4.865, 9.18], [7.747, 9.315, 6.798], [9.816, 6.773, 9.988], [5.188, 8.556, 9.138], [8.719, 4.863, 9.171], [8.742, 0.163, 0.296], [2.578, 9.023, 8.195], [8.968, 5.885, 4.68], [3.01, 9.631, 3.514], [1.167, 6.908, 4.521], [7.989, 9.192, 9.385], [1.154, 6.22, 8.925], [1.201, 5.28, 2.731], [10.67, 2.072, 7.058], [10.203, 2.27, 4.097], [9.723, 7.244, 2.849], [7.436, 6.891, 9.012], [7.912, 6.228, 1.173], [4.31, 3.097, 0.433], [6.228, 0.457, 6.129], [5.791, 6.941, 0.575], [7.937, 2.731, 6.602], [9.816, 8.508, 5.75], [2.219, 2.634, 9.206], [3.709, 2.574, 5.177], [6.342, 10.589, 2.691], [9.436, 8.645, 0.966], [5.69, 2.366, 7.351], [5.335, 10.607, 0.562], [2.629, 1.337, 6.844], [0.946, 0.025, 8.699], [5.456, 8.313, 6.811], [6.369, 6.861, 5.134], [1.514, 2.782, 1.351], [4.663, 8.342, 4.57], [3.018, 0.544, 0.353], [7.206, 4.779, 3.454]]}}, "run_times": ["melt and quench on the learned potential PET-MAD-S 1.6 (with VASP's single points, to correct its pressure), 6 runs (100 atoms): 6,626 to 6,949 s each on 4 vCPUs (AMD EPYC).", "r²SCAN+rVV10 relaxation in VASP, 6 runs (100 atoms): 188 to 558 s each on 16 vCPUs (AMD EPYC, Intel Xeon).", "r²SCAN response to a field in VASP, 4 runs (100 atoms): 695 to 1,172 s each on 16 vCPUs (AMD EPYC, Intel Xeon).", "r²SCAN response to a field in VASP (again, by damped steps, as the Born charges had missed their sum rule) (100 atoms): 1,668 s on 16 vCPUs (AMD EPYC).", "r²SCAN+rVV10 force constants in VASP, 4 runs (100 atoms): 382 to 650 s each on 16 vCPUs (AMD EPYC, Intel Xeon).", "r²SCAN+rVV10 elastic constants in VASP, 6 runs (100 atoms): 567 to 838 s each on 16 vCPUs (AMD EPYC, Intel Xeon).", "HSE06 levels in VASP, 4 runs (100 atoms): 76 to 130 s each on 16 vCPUs (AMD EPYC, Intel Xeon).", "r²SCAN optical spectrum in VASP, 4 runs (100 atoms): 345 to 564 s each on 16 vCPUs (AMD EPYC, Intel Xeon)."]}